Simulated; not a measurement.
{"formula": "C4H14Cl4N2Pd", "space_group": "P2_1/c", "property": "spin–orbit splittings at the band edges", "method": {"name": "r²SCAN with spin–orbit coupling", "program": "dft", "known_error": "In our tests on 11 semiconductors with no atom heavier than tellurium, r²SCAN's split-off energies were typically 5% under the measured ones (in Carrier and Wei, arXiv:cond-mat/0403409), while its gaps are usually too narrow, and its spin splittings have had only one test against measurement (Sakano et al., arXiv:1205.3005)."}, "notes": ["The bands, and so the gap, were made self-consistent with spin–orbit coupling, with no atom moved.", "The crystal has an inversion, which with time reversal keeps every level twofold, so no band's spins are split.", "Coordinates of k are in the reciprocal axes of the conventional cell."], "caution": "The crystal's structure or ground state is in some doubt; see the notes after the results.", "structure": {"cell": {"a": 9.014, "b": 7.552, "c": 7.683, "beta": 104.04}, "sites": [["N", "4e", 0.2204, 0.0418, 0.5648], ["H", "4e", 0.1498, 0.0506, 0.6515], ["H", "4e", 0.1599, 0.5174, 0.948], ["H", "4e", 0.2445, 0.1715, 0.5374], ["H", "4e", 0.3178, 0.6919, 0.1793], ["H", "4e", 0.3978, 0.6447, 0.894], ["H", "4e", 0.4177, 0.0019, 0.7705], ["H", "4e", 0.4495, 0.1825, 0.4185], ["Pd", "2a", 0, 0, 0], ["C", "4e", 0.3598, 0.5641, 0.1465], ["C", "4e", 0.4629, 0.586, 0.0194], ["Cl", "4e", 0.0335, 0.7064, 0.7316], ["Cl", "4e", 0.2643, 0.0395, 0.0544]], "relaxed_in": "r²SCAN+rVV10", "starting_structure": "a measured one from the Crystallography Open Database"}, "values": {"r²SCAN_gap_without_the_coupling_eV": 1.62, "r²SCAN_gap_with_the_coupling_eV": 1.59, "valence_top_at": "near k = (0.54, 0.12, −0.25)", "conduction_bottom_at": "zone-boundary point k = (0, 0, 0.5)", "valence_spin_splitting_meV": 0, "valence_spin_splitting_coefficient_α_eV_Å": 0, "conduction_spin_splitting_meV": 0, "conduction_spin_splitting_coefficient_α_eV_Å": 0}, "ground_state": {"method": "r²SCAN+rVV10", "program": "dft", "energy_above_hull_meV_per_atom": 45, "magnetic_order": "none"}, "notes_on_the_results": {"notes": ["Without the coupling, neither edge is a threefold level that lies clear of the other bands, so no split-off energy is given.", "The remaining notes are on the crystal's structure and ground state.", "In our tests on crystals of molecules, so narrow a gap in r²SCAN+rVV10 was typically 25 to 40% narrower than HSE06's."]}, "run_times": {"this_property": ["r²SCAN single point, 2 runs (50 atoms): 5 s (3×3×3 k-mesh) and 11 s (80 k-points) on 16 vCPUs (AMD EPYC).", "r²SCAN single point with band energies, 3 runs (50 atoms, 3×3×3 k-mesh): from 10 s (bands at 30 k-points) to 24 s (bands at 74 k-points) on 16 vCPUs (AMD EPYC), summing to 51 s.", "r²SCAN+SOC single point with band energies (50 atoms, 3×3×3 k-mesh, with a search for the band edges over many further k-points): 21 s on 16 vCPUs (Intel Xeon).", "Together these used 23 vCPU-minutes."]}}